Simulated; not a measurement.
{"formula": "Fe3OF5", "space_group": "Pm", "property": "magnetic ground state among collinear orders", "method": {"name": "r²SCAN+U (U = 2.5 eV on Fe)", "program": "dft", "known_error": "On oxides and halides with a U in our tests, it told rightly whether a magnet has a net moment or is an antiferromagnet in 158 of 184, missed measured ordered moments by 0.3 μB on average, and gave an order to 10 of 11 that really have none. Its competing phases and elements may have used any of our builds. Put on one zero, their energies agreed within 0.13 meV per atom in nine of ten, but about one magnetic run in fifty ended in another state."}, "notes": ["The moments are spins alone, and a site's is that within a sphere whose radius is about 0.4 of its atom's shortest bond.", "A label such as Fe1 counts that element's sites, in the structure's order.", "In our tests on five chlorides and bromides, the gap in r²SCAN with a U was up to 1.5 eV too narrow. We have tested no fluoride, whose gap may be several eV too narrow."], "caution": "Some of these results are doubtful; see the notes after them.", "structure": {"cell": {"a": 6.7, "b": 3.146, "c": 10.58, "beta": 108.28}, "sites": [["Fe", "1a", 0, 0, 0], ["Fe", "1a", 0.297, 0, 0.6512], ["Fe", "1a", 0.6326, 0, 0.325], ["Fe", "1b", 0.144, 0.5, 0.3502], ["Fe", "1b", 0.4535, 0.5, 0.9896], ["Fe", "1b", 0.8027, 0.5, 0.6648], ["O", "1a", 0.1974, 0, 0.4568], ["O", "1b", 0.1641, 0.5, -0.0009], ["F", "1a", 0.0648, 0, 0.2003], ["F", "1a", 0.4105, 0, 0.8528], ["F", "1a", 0.546, 0, 0.1289], ["F", "1a", 0.7337, 0, 0.5229], ["F", "1a", 0.8626, 0, 0.805], ["F", "1b", 0.0974, 0.5, 0.6682], ["F", "1b", 0.4204, 0.5, 0.3196], ["F", "1b", 0.5074, 0.5, 0.6588], ["F", "1b", 0.7792, 0.5, 0.0008], ["F", "1b", 0.8396, 0.5, 0.3235]], "relaxed_in": "r²SCAN+U (U = 2.5 eV on Fe)", "starting_structure": "a calculated one from the Alexandria database"}, "values": {"magnetic_order": "ferrimagnetic", "kind_of_order_is_decided_in_this_method": true, "net_moment_μB_per_formula_unit": 0.0, "site_moments_μB": {"Fe1": 3.95, "Fe2": 3.36, "Fe3": 3.41, "Fe4": -3.93, "Fe5": -3.38, "Fe6": -3.4, "O1": -0.28, "O2": 0.28, "F9": 0.06}, "list_of_orders": [{"order": "the ground state's order (spins opposed in none of the Fe1–Fe1 pairs at 3.15 Å, all of the Fe2–Fe4 pairs at 3.45 Å, all of the Fe2–Fe6 pairs at 3.72 Å, all of the Fe3–Fe4 pairs at 3.72 Å and all of the Fe3–Fe5 pairs at 3.73 Å)", "energy_meV_per_magnetic_atom": -69}, {"order": "spins opposed in all of the Fe1–Fe1 pairs at 3.15 Å, half of the Fe2–Fe4 pairs at 3.45 Å, half of the Fe2–Fe6 pairs at 3.72 Å, half of the Fe3–Fe4 pairs at 3.72 Å, half of the Fe3–Fe5 pairs at 3.73 Å and none of the Fe4–Fe6 pairs at 4.62 Å", "energy_meV_per_magnetic_atom": -66}, {"order": "spins opposed in all of the Fe1–Fe1 pairs at 3.15 Å, half of the Fe2–Fe4 pairs at 3.45 Å, half of the Fe2–Fe6 pairs at 3.72 Å, half of the Fe3–Fe4 pairs at 3.72 Å, half of the Fe3–Fe5 pairs at 3.73 Å and all of the Fe4–Fe6 pairs at 4.62 Å", "energy_meV_per_magnetic_atom": -66}, {"order": "parallel spins", "energy_meV_per_magnetic_atom": 0}]}, "ground_state": {"method": "r²SCAN+U", "program": "dft", "energy_above_hull_meV_per_atom": 27}, "notes_on_the_results": {"notes": ["By their coarse meshes of k-points, the list's energies can be several meV off.", "Another structure of this formula, one from the Materials Project in space group C2/m, lies 13 meV per atom below the crystal.", "Its opposed Fe moments are equal, as in an antiferromagnet, and it counts as ferrimagnetic only because no symmetry relates their sites. Spins are parallel out to 3.15 Å, and opposed in all of the Fe2–Fe4 pairs at 3.41 Å and in all of the Fe1–Fe5 pairs at 3.45 Å.", "This is the lowest state found from 49 collinear starts. The list's distances and energies, per Fe, are from rougher runs with fewer k-points, on the structure relaxed from parallel spins. With the two compared states relaxed and with the full k-points, this state lies 74 meV per Fe below parallel spins. In rougher runs, whose k-points may differ, another magnetic order lies only 3.2 meV per Fe above the one that is given, and has a gap in r²SCAN+U that is about 0.4 eV wider. The list leaves out further states, from −64 up.", "The electrons with a U may settle in several states, and this is the lowest that a search found in this cell."]}}